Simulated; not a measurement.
{"formula": "Ni2WSe4", "space_group": "I-42m", "property": "band gap", "method": {"name": "HSE06, without phonons or spin–orbit coupling", "program": "dft", "known_error": "In our tests on 44 magnetic insulators of 3d metals, HSE06 missed the measured gap, mostly an edge of absorption, by 0.7 eV on average, and was usually too wide."}, "notes": ["Whether the gap is direct is judged in the zone of the magnetic cell, which is twice as large as the crystal's primitive cell and folds its bands.", "HSE06 can open a false gap in a magnetic chalcogenide, pnictide or intermetallic compound of V, Cr, Fe, Co or Ni that is really a metal, or make a real gap far too wide: in one of our tests three times the measured one.", "HSE06 with spin–orbit coupling isn't set up here for magnets.", "Spin–orbit coupling, which is left out, may change this gap.", "The remaining notes are on the crystal's structure and ground state.", "Without a U, r²SCAN+rVV10 can turn an insulating sulfide or selenide with moments into a metal, as r²SCAN did GaV₄S₈ in our tests, though most such metals had no gap in HSE06 either.", "r²SCAN+rVV10 can give a metal moments that are too large, or that the real one lacks, and can choose the wrong order."], "values": {"band_gap_eV": 1.52, "gap_type": "indirect", "least_direct_gap_eV": 1.76, "band_gap_with_spin_orbit_eV": null, "sizes_of_the_largest_moments_within_atomic_spheres_μB": {"Ni": 0.89}}, "structure": {"cell": {"a": 5.47, "c": 10.568}, "sites": [["Ni", "4c", 0, 0.5, 0], ["W", "2a", 0, 0, 0], ["Se", "8i", 0.2471, 0.2471, 0.374]], "relaxed_in": "r²SCAN+rVV10", "starting_structure": "a calculated one from the Alexandria database"}, "ground_state": {"method": "r²SCAN+rVV10", "program": "dft", "energy_above_hull_meV_per_atom": 133, "band_gap_eV": 0.0, "band_gap_with_spin_orbit_eV": 0.0, "magnetic_order": "antiferromagnetic"}, "notes_on_the_results": {"notes": ["The structure was relaxed as a metal's, since r²SCAN+rVV10 leaves it no gap."]}, "run_times": {"this_property": ["HSE06 single point with band energies, 2 runs (14 atoms, 75 k-points, spin-polarised): 99 s (bands at 7 k-points) and 1.9 min (bands at 5 k-points) on 16 vCPUs (AMD EPYC)."]}}